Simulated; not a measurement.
{"material": "amorphous Zr₆₁Hf₃₉ oxynitride with 50% N", "nominal_atomic_percent": {"Hf": 15.0, "N": 30.77, "O": 30.77, "Zr": 23.46}, "how_its_cells_were_made": "The learned potential PET-MAD-S 1.6 cooled 6 melts of about 99 atoms (starting temperature 4400 to 4500 K) at 96 to 300 K/ps, with its pressure corrected to DFT's, to 45% of their starting temperature, and then to 300 K in a few ps. VASP, in r²SCAN+rVV10 without spin, then relaxed each glass's atoms and volume at 0 K. Springs kept the hot anions from pairing. So fast a quench leaves more disorder than a real glass has, and the composition may really crystallise or unmix.", "cell": "Number 5 of 6. One cell's values scatter about the glass's.", "atoms_in_the_cell": {"Hf": 14, "N": 30, "O": 29, "Zr": 23}, "structure": {"method": "A learned potential's quench, last relaxed in r²SCAN+rVV10 by our DFT code.", "cubic_cell_side_angstrom": 10.812, "positions_angstrom": {"Hf": [[1.4, 2.36, 6.0], [0.95, 4.75, 3.63], [5.96, 3.57, 2.32], [2.03, 10.03, 0.83], [6.0, 7.19, 6.61], [6.2, 6.62, 3.6], [6.1, 2.5, 5.27], [4.89, 0.57, 0.24], [10.01, 10.08, 7.26], [4.4, 2.78, 8.06], [6.68, 8.25, 0.53], [0.61, 5.4, 6.75], [9.71, 10.25, 10.52], [6.59, 5.41, 9.84]], "N": [[6.65, 4.53, 4.06], [1.68, 6.42, 8.11], [9.72, 9.2, 5.5], [4.62, 2.71, 3.72], [10.36, 3.12, 4.13], [0.43, 8.92, 0.17], [5.42, 8.01, 2.17], [8.34, 3.58, 1.85], [6.29, 9.1, 7.34], [1.71, 3.34, 2.36], [6.37, 1.38, 1.44], [0.16, 0.71, 6.09], [1.15, 0.52, 2.12], [2.0, 4.35, 5.38], [7.34, 1.13, 4.36], [3.23, 10.31, 9.97], [7.77, 6.49, 0.34], [0.07, 3.31, 0.1], [8.24, 0.28, 6.8], [10.02, 5.83, 2.76], [4.65, 6.78, 4.86], [0.99, 9.01, 7.76], [4.14, 7.19, 7.58], [8.39, 4.03, 9.49], [4.7, 5.22, 2.48], [6.0, 9.87, 10.07], [10.61, 3.42, 7.32], [7.46, 7.39, 5.09], [5.0, 7.01, 10.25], [0.21, 0.6, 9.21]], "O": [[7.92, 3.25, 6.05], [3.87, 10.66, 2.07], [10.81, 6.32, 0.04], [5.36, 9.86, 4.69], [3.46, 9.7, 7.3], [8.35, 1.13, 9.39], [5.64, 1.45, 6.97], [5.09, 4.52, 8.71], [6.1, 3.93, 0.29], [2.13, 1.19, 4.52], [9.87, 6.24, 7.98], [2.64, 5.61, 0.07], [3.42, 2.09, 0.66], [9.19, 1.13, 0.95], [9.32, 9.03, 8.97], [2.71, 1.72, 7.39], [2.35, 9.15, 4.67], [5.59, 1.75, 9.49], [7.81, 9.32, 3.39], [10.75, 8.59, 3.14], [4.7, 3.8, 6.27], [9.52, 5.45, 5.56], [2.77, 3.68, 9.07], [2.6, 8.34, 1.75], [2.05, 6.14, 2.69], [8.19, 9.56, 0.87], [7.05, 5.95, 7.83], [9.76, 0.64, 3.54], [0.8, 6.92, 5.43]], "Zr": [[3.01, 1.74, 2.77], [8.6, 4.72, 7.4], [0.13, 7.56, 9.13], [7.93, 0.23, 2.51], [9.29, 5.07, 0.59], [7.34, 9.71, 5.35], [4.09, 9.13, 3.53], [10.64, 2.13, 2.15], [6.79, 0.22, 8.25], [0.61, 7.34, 1.75], [4.0, 4.72, 4.57], [9.64, 7.45, 4.6], [7.53, 2.37, 0.05], [2.1, 3.64, 0.23], [2.41, 8.03, 6.58], [4.62, 8.86, 8.83], [2.05, 10.77, 8.34], [3.88, 6.65, 1.37], [8.73, 4.39, 3.77], [3.49, 5.77, 8.98], [10.18, 2.48, 9.14], [0.61, 10.33, 4.25], [9.15, 1.65, 5.37]]}}, "density": {"method": "The volume that VASP's r²SCAN+rVV10 gave after the learned potential's quench.", "known_error": "It was 4% from the measured density (root mean square) in 45 oxide glasses and dense films.", "g_per_cm3": 7.2}, "thermal_conductivity": {"method": "Calculated by the harmonic theory of Allen and Feldman, in r²SCAN+rVV10 without spin, by our plane-wave PAW DFT code. That relaxed the cell's atoms again at its volume, to 0.003 eV/Å, and found its force constants by perturbation theory, at 500 eV and Γ. They were interpolated to 4×4×4 wavevectors, with the long-ranged forces of the Born charges. A mode's diffusivity sums its couplings to the others by the heat flux, and we gave that sum's delta function a Gaussian's standard deviation of 1.2 meV, which is four spacings of the lower half of the modes. The modes have Bose–Einstein statistics, and the structure is frozen at every temperature. Anharmonicity, the long free paths of sound waves, any electrons' heat and a film's interfaces are left out.", "known_error": "It usually reads low, and it failed its check on films. For about 55 bulk oxide glasses at room temperature, it gave a median 0.8 of the measured value, and 0.65 to 1.1 for eight in ten. About a quarter of those were measured as diffusivities, which we multiplied by our own heat capacities. For 19 oxide and nitride films the median was 0.8 too, but that range was 0.5 to 1.6, and it predicted the changes between one laboratory's films no better than assuming none. In–Zn and In–Ga–Zn oxides read 0.45 to 0.75, and no oxide of Hf or Zr could be checked. Other temperatures are nearly unchecked, and the cold values can be much lower still, as Si₃N₄'s was at 100 K.", "at_300_k_w_per_m_k": 0.87, "along_x_y_and_z_at_300_k_w_per_m_k": [0.848, 0.868, 0.893], "by_temperature_w_per_m_k": {"100 K": 0.426, "150 K": 0.594, "200 K": 0.718, "250 K": 0.807, "300 K": 0.87, "400 K": 0.947, "500 K": 0.99, "600 K": 1.02}}, "dielectric_response": {"method": "Perturbation theory in r²SCAN+rVV10 by our DFT code, on a shifted 2×2×2 mesh, with the ions' part from the harmonic modes at Γ. One soft mode can dominate that part in a cell.", "known_error": "These weren't themselves checked against measurements. In 356 oxide cells both constants were a median 2% above those of a method in VASP, whose static constant erred by about 25% against measured oxides. That one was 1.6 to 1.8 times too high for five of nine films with much La or Zr, and only 0.4 to 0.6 of the four highest measured constants, those of Nb₂O₅, SrTa₂O₆, LaLuO₃ and a bismuth borate.", "electronic_dielectric_constant": 6.39, "static_dielectric_constant": 26.6, "mean_born_charges_e": {"Hf": 4.91, "N": -3.46, "O": -2.8, "Zr": 5.05}}, "notes_on_the_results": {"remarks": ["1 of the 6 melts showed Bragg peaks at first, and ended amorphous only when cooled again, faster."]}, "run_times": ["r²SCAN+rVV10 relaxation, perturbation theory with a field and Allen–Feldman sums in our DFT code (96 atoms): 648 s on 16 vCPUs (AMD EPYC)."]}